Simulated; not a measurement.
{"material": "amorphous Al₆₇La₂₂Hf₁₁ oxide", "family": "amorphous high-κ oxides", "design": {"base": "Al", "second": "La", "second_percent": 22, "third": "Hf", "third_percent": 11, "fourth": null, "fourth_percent": 0, "nitrogen": 0}, "nominal_atomic_percent": {"Al": 26.22, "Hf": 4.31, "La": 8.61, "O": 60.86}, "method": "One cell of this glass, which learned potentials quenched from the melt and DFT then relaxed. One cell's values scatter about the glass's. Springs kept the hot anions from pairing. So fast a quench leaves more disorder than a real glass has, and the composition may really crystallise or unmix. VASP then calculated the cells in r²SCAN+rVV10 at one k-point, without spin. A cell counts as relaxed if no force is over 0.15 eV/Å. A learned potential proposes how the ions follow a strain or a field, and directions in which it slides are pinned. That can leave one cell's modulus a fifth too high. The moduli are Voigt's averages, an upper bound. Neighbours are counted within 1.32 times the cation's usual distance to its three nearest anions, and their means are over the cations. The mean bond length averages each kind of bond's median. The formation energy is from the elements' crystals and molecules, whose runs had their own cutoff and k-meshes, with no correction. The electrons' responses are plain r²SCAN's. The spectrum is of independent electrons on a finer mesh, with the empty bands raised by HSE06's shift. Tauc's line is fitted where α is 30,000 to 200,000 per cm, and no gap is given where it ends well below the cells' lowest transitions. The index is at 633 nm, from ε∞ in a finite field, with that spectrum's dispersion.", "check_against_measurements": {"summary": "Against measurements on dense films and bulk glasses of oxides and oxynitrides, this method's mean error, and its root-mean-square error in a change, were: density 1% low and 5% (45 cases); Young's modulus 18% low and 21% (29 cases); index 1% high and 3% (34 cases); dielectric constant κ 3% low and 37% (76 cases); Tauc gap 13% low and 23% (31 cases, and 1 with no value). Over amorphous materials of all sorts, they were 1% high and 2% for 50 bond lengths, and 1% high and 13% for 53 coordination numbers. No formation energy or thermal conductivity was compared.", "properties": {"density": {"bar": "met", "least_change_taken_as_resolved": "12%"}, "Young's modulus": {"bar": "missed, with an error in a change of 21% (23% among films), against a bar of 11% and 64% for predicting no change", "least_change_taken_as_resolved": "26%"}, "refractive index": {"bar": "missed, with an error in a change of 4.1% among films, against a bar of 3.5% and 19% for predicting no change", "least_change_taken_as_resolved": "7%"}, "dielectric constant κ": {"bar": "missed, with an error in a change of 37% (45% among films), against a bar of 15% and 90% for predicting no change", "least_change_taken_as_resolved": "57%"}, "Tauc gap": {"bar": "missed, with an error in a change of 23%, against a bar of 9% and 39% for predicting no change", "least_change_taken_as_resolved": "26%"}, "mean bond length": {"bar": "missed, with an error in a change of 2.7% among films, against a bar of 2% and 22% for predicting no change", "least_change_taken_as_resolved": "4%"}, "mean coordination number": {"bar": "missed, with an error in a change of 13% (15% among films), against a bar of 10% and 69% for predicting no change", "least_change_taken_as_resolved": "17%"}}}, "atoms_in_the_cell": {"Al": 27, "Hf": 4, "La": 9, "O": 62}, "density_g_per_cm3": 4.882, "youngs_modulus_gpa": 126.849, "mean_coordination": 5.35, "mean_bond_length_angstrom": 2.064, "formation_energy_ev_per_atom": -3.433, "static_dielectric_constant": 14.408, "refractive_index": 1.832, "tauc_gap_ev": 6.165, "bulk_modulus_gpa": 113.545, "shear_modulus_gpa": 48.275, "electronic_dielectric_constant": 3.291, "hse06_gap_between_levels_at_gamma_ev": 5.599, "failures": [], "structure_from_the_learned_potential": {"cubic_cell_side_angstrom": 10.777, "positions_angstrom": {"Al": [[1.488, 1.442, 7.9], [0.904, 10.346, 0.401], [0.029, 6.884, 10.236], [6.802, 9.973, 5.755], [9.82, 10.142, 8.745], [8.849, 4.398, 0.245], [4.578, 4.68, 5.075], [10.766, 8.112, 2.459], [4.541, 7.645, 0.361], [3.828, 2.835, 0.697], [5.597, 4.056, 7.991], [3.878, 9.568, 4.417], [0.545, 3.042, 5.71], [8.512, 8.13, 7.655], [0.883, 2.856, 0.141], [7.786, 0.866, 3.083], [2.673, 6.846, 5.412], [3.655, 0.153, 9.67], [8.921, 1.172, 0.117], [9.127, 6.045, 2.947], [4.925, 6.858, 3.318], [8.081, 8.878, 3.221], [5.875, 4.956, 10.69], [6.995, 6.939, 5.1], [9.89, 2.594, 8.509], [8.288, 5.476, 8.512], [5.298, 3.26, 2.878]], "Hf": [[9.91, 2.936, 3.039], [10.451, 6.033, 5.64], [5.626, 0.083, 1.422], [6.821, 0.563, 8.722]], "La": [[7.712, 8.296, 0.049], [2.117, 5.391, 2.21], [2.433, 4.615, 8.306], [5.302, 7.198, 7.877], [10.73, 10.372, 5.411], [2.233, 0.896, 2.874], [1.839, 8.349, 8.306], [7.912, 2.989, 6.152], [4.334, 1.482, 6.413]], "O": [[4.293, 10.341, 2.873], [3.118, 1.339, 8.507], [1.057, 7.509, 5.744], [7.091, 0.63, 6.682], [3.688, 7.836, 4.322], [0.873, 4.677, 6.497], [1.292, 1.263, 0.734], [9.086, 1.406, 1.907], [3.864, 7.033, 1.853], [4.29, 4.06, 6.796], [10.01, 10.535, 10.586], [2.502, 3.728, 10.771], [3.198, 6.781, 7.071], [8.791, 4.581, 2.025], [5.422, 9.165, 0.424], [10.314, 8.361, 9.366], [6.543, 7.795, 3.579], [2.303, 9.904, 10.165], [10.053, 4.094, 4.738], [4.209, 1.137, 0.296], [0.513, 1.916, 4.163], [8.845, 7.565, 2.053], [9.82, 8.938, 3.794], [5.159, 5.066, 3.262], [5.06, 10.406, 8.704], [5.313, 3.041, 4.713], [6.257, 1.679, 2.588], [7.192, 8.27, 6.311], [2.404, 10.397, 4.922], [7.479, 10.038, 1.987], [9.447, 5.806, 10.177], [9.099, 4.002, 8.0], [5.329, 3.705, 0.987], [7.523, 7.113, 8.81], [6.018, 6.623, 0.371], [0.685, 10.678, 8.017], [2.019, 2.226, 6.392], [2.905, 5.307, 4.566], [7.134, 0.845, 10.73], [8.399, 2.111, 4.174], [7.952, 9.582, 8.815], [9.711, 2.882, 10.602], [3.821, 7.638, 9.564], [3.551, 2.808, 2.47], [9.301, 6.559, 7.188], [1.301, 6.308, 9.224], [8.945, 1.151, 8.893], [8.451, 6.143, 4.583], [0.906, 9.622, 2.011], [0.051, 6.416, 3.442], [9.594, 9.375, 7.025], [5.066, 9.991, 5.615], [0.818, 2.672, 9.026], [7.75, 10.288, 4.347], [6.873, 5.047, 7.362], [7.403, 4.446, 10.047], [10.225, 2.055, 6.755], [6.045, 2.397, 8.105], [4.809, 4.919, 9.276], [0.573, 3.651, 1.767], [5.459, 6.231, 5.445], [0.639, 7.096, 1.084]]}}, "structure_relaxed_by_dft": {"cubic_cell_side_angstrom": 10.781, "positions_angstrom": {"Al": [[1.48, 1.442, 7.896], [0.907, 10.346, 0.4], [0.018, 6.882, 10.237], [6.809, 9.979, 5.759], [9.826, 10.146, 8.744], [8.851, 4.39, 0.247], [4.587, 4.676, 5.076], [10.764, 8.119, 2.46], [4.545, 7.656, 0.368], [3.83, 2.833, 0.698], [5.602, 4.054, 7.999], [3.884, 9.584, 4.411], [0.546, 3.055, 5.713], [8.508, 8.133, 7.655], [0.886, 2.849, 0.143], [7.8, 0.857, 3.08], [2.665, 6.857, 5.404], [3.664, 0.149, 9.672], [8.927, 1.17, 0.117], [9.125, 6.05, 2.95], [4.924, 6.847, 3.339], [8.079, 8.879, 3.223], [5.878, 4.955, 10.702], [6.992, 6.941, 5.113], [9.894, 2.595, 8.525], [8.297, 5.476, 8.515], [5.311, 3.255, 2.883]], "Hf": [[9.902, 2.945, 3.051], [10.446, 6.04, 5.637], [5.628, 0.096, 1.421], [6.823, 0.562, 8.729]], "La": [[7.715, 8.312, 0.05], [2.097, 5.407, 2.192], [2.436, 4.599, 8.308], [5.306, 7.184, 7.894], [10.744, 10.374, 5.42], [2.219, 0.903, 2.881], [1.841, 8.337, 8.323], [7.913, 2.972, 6.169], [4.328, 1.473, 6.427]], "O": [[4.295, 10.364, 2.872], [3.111, 1.331, 8.51], [1.049, 7.526, 5.736], [7.111, 0.626, 6.692], [3.684, 7.854, 4.322], [0.882, 4.694, 6.481], [1.301, 1.257, 0.733], [9.097, 1.412, 1.905], [3.875, 7.025, 1.859], [4.297, 4.08, 6.803], [10.016, 10.541, 10.59], [2.499, 3.73, 10.781], [3.192, 6.803, 7.067], [8.791, 4.582, 2.031], [5.421, 9.181, 0.423], [10.306, 8.361, 9.378], [6.544, 7.795, 3.583], [2.31, 9.905, 10.173], [10.034, 4.099, 4.75], [4.223, 1.141, 0.282], [0.526, 1.947, 4.169], [8.854, 7.572, 2.051], [9.82, 8.948, 3.796], [5.202, 5.055, 3.274], [5.058, 10.408, 8.684], [5.312, 3.028, 4.727], [6.273, 1.686, 2.586], [7.188, 8.277, 6.316], [2.425, 10.429, 4.941], [7.482, 10.045, 1.986], [9.453, 5.792, 10.174], [9.105, 4.0, 7.995], [5.327, 3.709, 0.996], [7.534, 7.112, 8.819], [6.02, 6.632, 0.351], [0.694, 10.669, 8.017], [2.023, 2.252, 6.406], [2.924, 5.327, 4.545], [7.143, 0.849, 10.733], [8.415, 2.091, 4.185], [7.95, 9.58, 8.815], [9.711, 2.876, 10.589], [3.828, 7.646, 9.565], [3.558, 2.795, 2.472], [9.307, 6.564, 7.197], [1.297, 6.301, 9.233], [8.949, 1.143, 8.887], [8.457, 6.164, 4.588], [0.907, 9.615, 2.01], [0.047, 6.415, 3.445], [9.59, 9.383, 7.027], [5.073, 10.016, 5.608], [0.818, 2.665, 9.04], [7.746, 10.29, 4.344], [6.877, 5.05, 7.366], [7.405, 4.442, 10.053], [10.252, 2.052, 6.77], [6.046, 2.393, 8.106], [4.807, 4.909, 9.288], [0.555, 3.649, 1.754], [5.449, 6.24, 5.44], [0.626, 7.094, 1.082]]}}, "run_times": ["melt and quench on the learned potential PET-MAD-S 1.6 (with VASP's single points, to correct its pressure), 6 runs (97 to 102 atoms): 4,336 to 7,341 s each on 4 vCPUs (AMD EPYC, Intel Xeon).", "r²SCAN+rVV10 relaxation in VASP, 6 runs (97 to 102 atoms): 245 to 1,896 s each on 16 vCPUs (AMD EPYC, Intel Xeon).", "r²SCAN response to a field in VASP, 4 runs (100 to 102 atoms): 1,303 to 4,346 s each on 16 vCPUs (AMD EPYC, Intel Xeon).", "r²SCAN+rVV10 force constants in VASP, 4 runs (100 to 102 atoms): 535 to 1,073 s each on 16 vCPUs (AMD EPYC, Intel Xeon).", "r²SCAN+rVV10 elastic constants in VASP, 6 runs (97 to 102 atoms): 782 to 1,223 s each on 16 vCPUs (AMD EPYC, Intel Xeon).", "HSE06 levels in VASP, 4 runs (100 to 102 atoms): 141 to 274 s each on 16 vCPUs (AMD EPYC, Intel Xeon).", "r²SCAN optical spectrum in VASP, 4 runs (100 to 102 atoms): 877 to 1,233 s each on 16 vCPUs (AMD EPYC, Intel Xeon)."]}